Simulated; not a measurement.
{"formula": "CaSc2O4", "space_group": "Cmcm", "property": "refractive index and optical absorption", "method": {"name": "r²SCAN by independent particles, moved to HSE06's gap, without excitons, local fields, phonons or spin–orbit coupling", "program": "dft", "known_error": "In our tests on 54 crystals with direct gaps over 1.2 eV, it missed the refractive index measured below the gap by 3% on average, while Abbe numbers were about a quarter too high, and absorption near the edge was often only half the measured."}, "notes": ["Coordinates of k are in the reciprocal axes of the conventional cell.", "The remaining notes are on the crystal's structure and ground state.", "The gap in r²SCAN is typically 20 to 30% too narrow, by our tests."], "structure": {"cell": {"a": 3.111, "b": 10.277, "c": 10.363}, "sites": [["Ca", "4c", 0, 0.1121, 0.25], ["Sc", "8f", 0, 0.3663, 0.0724], ["O", "4a", 0, 0, 0], ["O", "4c", 0, 0.4505, 0.25], ["O", "8f", 0, 0.2657, 0.61]], "relaxed_in": "r²SCAN", "starting_structure": "a calculated one from the Alexandria database"}, "values": {"refractive_index_at_long_wavelengths": 1.97, "electronic_permittivity": 3.89, "refractive_index_at_589_nm": 2.01, "refractive_index_at_589_nm_by_polarisation": {"along a": 2.03, "along b": 2.01, "along c": 1.99}, "birefringence_at_long_wavelengths": 0.039, "birefringence_at_589_nm": 0.043, "abbe_number": 39, "onset_of_direct_absorption_at_1_per_μm_eV": 5.04, "onset_above_band_gap_eV": 0.55, "onset_of_direct_absorption_at_10_per_μm_eV": 5.8, "direct_absorption_at_589_nm_per_μm": 0, "efficiency_of_an_ideal_solar_cell_0.5_μm_thick_by_direct_absorption_percent": 0.0}, "ground_state": {"method": "r²SCAN", "program": "dft", "energy_above_hull_meV_per_atom": 16, "magnetic_order": "none"}, "notes_on_the_results": {"notes": ["Every transition is moved up by 1.19 eV, which makes the least direct gap 4.69 eV, as in HSE06. The band gap in HSE06 is 4.49 eV, and without phonons nothing is absorbed between the two.", "The transition across r²SCAN's least direct gap, at the zone-boundary point k = (0, 1, 0), is forbidden or nearly so: its Kane energy 2|p|²/m is under 0.01 eV. The first transition at that point whose mean Kane energy is 1 eV or more lies 1.10 eV higher.", "Direct absorption that is under 1 per μm, but can still matter in a thick piece, begins at the least direct gap of 4.69 eV.", "Some polarisation reaches 1 per μm at 4.98 eV, and at 5.51 eV all of them do, a spread of 0.53 eV. By axis, it is first reached at 5.00 eV along a, 4.98 eV along b and 5.51 eV along c.", "Up to 12 eV, the mean ε₂, smoothed, has peaks of 1.4 at 6.1 eV, 6.0 at 7.5 eV and 7.1 at 9.5 eV.", "The onsets share the error of HSE06's gap. In our tests on crystals other than halides to which it gave 4 to 6 eV, HSE06 missed 14 measured band gaps by 0.4 eV on average, nearly always too narrow, and 28 edges of absorption by as much, either way.", "The remaining notes are on the crystal's structure and ground state.", "The crystal lies 16 meV per atom above another structure of this formula, a measured one (COD 1528585) in space group Pnma."]}, "run_times": {"this_property": ["HSE06 single point (14 atoms, 48 k-points): 11 s on 16 vCPUs (AMD EPYC).", "r²SCAN single point with independent-particle optics, 2 runs (14 atoms, 96 k-points): 17 s (1 k-point for the optics, 54 empty bands) and 3.3 min (69 empty bands) on 4 vCPUs (AMD EPYC).", "Together these used 17 vCPU-minutes."]}}